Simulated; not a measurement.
{"material": "amorphous SiO₂/largely crystalline HfO₂ with an oxide layer of 75% In and 25% Ge", "family": "dipole layers between amorphous silica and largely crystalline hafnia", "design": {"dopant": "Ge", "codopant": "In", "share": 75}, "added_cations_1e14_per_cm2": {"Ge": 1.81, "In": 5.44}, "method": "Learned potentials made this structure. NEP89 quenched the two films, and PET-MAD relaxed them, and then, with every mass set to 25 u, melted the middle of the stack at 5000 K, held it at 3200 K for 4.5 ps, cooled it to 1400 K in 9 ps and then to 100 K, and relaxed it. r²SCAN at 500 eV (PAW, Γ point, dipole correction) then relaxed it for up to 12 steps, towards 0.12 eV/Å. Atoms tagged 0 stayed where the potentials put them, and those tagged 2 moved as one body. The undoped stacks' and crystalline oxides' values were calculated beforehand in the DFT code, with the same PAW files. A threshold shift is the vacuum step of a blank, which is the same stack with a layer of HfO₂, less this stack's.", "check_against_measurements": "This method missed its check: for six elements, differences between mean shifts were 0.32 V off, where 0.25 was allowed and predicting no change gives 0.44. That supports a large change's direction, and not its size. The other quantities are unchecked. No measured shift was compared for Ge. No measured shift was compared for In.", "limits": "There is no silicon channel, gate metal or fixed charge, and the layer was put at the interface by hand. The potentials have no explicit long-range electrostatics. PET-MAD's energies favour large dipoles more than r²SCAN's do, so it probably exaggerates differences between layers. The slab's free faces can set its gap. The melt's height is fixed by an assumed volume for each oxide, which the added thickness mostly repeats.", "note": "This is one small glass. Its step scatters from glass to glass by 0.6 to 1.2 V, depending on the layer, so only the mean of many is a prediction. A state's shares are as the DFT code divides it among the atoms, and another division would give other shares.", "zero_of_the_shifts": "The blank only adds HfO₂ to HfO₂, which should shift nothing, yet its vacuum step lies 0.26 ± 0.05 V from that of the stack with no layer, for an unknown cause. So the zero of these shifts is unsure by about that much, and those from the blank were mostly more negative than the measured ones. This layer's mean shift is negative from the blank and positive from the stack with no layer, so the calculation doesn't show which way it moves a threshold.", "threshold_shift_of_all_cells_V": {"mean": -0.143, "standard_error": 0.076, "cells": 127, "mean_from_the_stack_with_no_layer": 0.118}, "r2SCAN": {"vacuum_step_hafnia_less_silica_eV": -2.109, "slab_gap_eV": 2.474, "highest_filled_state_shares": {"O": 0.95, "Si": 0.0, "Hf": 0.0, "In": 0.05, "Ge": 0.0}, "lowest_empty_state_shares": {"O": 0.53, "Si": 0.01, "Hf": 0.05, "In": 0.4, "Ge": 0.01}, "threshold_shift_V": 1.224, "largest_force_left_eV_per_angstrom": 0.364, "dopants": {"Ge": {"effective_coordination_number": 5.16, "oxygen_bond_angstrom": 1.863, "share_of_its_oxygens_on_Si": 0.0, "share_of_its_oxygens_on_Hf": 0.9}, "In": {"effective_coordination_number": 4.26, "oxygen_bond_angstrom": 2.119, "share_of_its_oxygens_on_Si": 0.11, "share_of_its_oxygens_on_Hf": 0.72}}, "Si_O_Si_bridges": 47, "oxygens_on_one_Si": 2, "O_O_bonds": 0}, "structure_from_the_learned_potentials": {"cell_angstrom": [10.5, 10.5, 29.0], "elements": "O Si O O O O Si O O O Si O O Si O O Si Si Si O O Si O O O Si Si O Si O O O Si O O Si Si O O Si O Si O Si O O O O Si Si O O Si O O Si O O Si O O O O O O O Si O O O Si O O O Hf O O O O O Hf O O Hf O O Hf O O O Hf O O O Hf O O O Hf O Hf O O O O O O O O O O O Hf O O Hf Hf Hf O O Hf O O Hf Hf Hf Hf Hf Hf Hf O O O Hf Hf Hf O O O O O O Hf O O In O Ge O O In In O Ge O O In O In O O O In O O", "tags": "010010001011001101110100101100110100100110001000000100100001011101101111112212221112112212212112212111222112122222112122222121222111111121111212111111111111111111111", "positions_angstrom": [[7.891, 5.193, 6.496], [9.327, 1.8, 10.557], [6.822, 0.282, 8.226], [1.609, 0.13, 8.177], [1.901, 1.61, 10.45], [0.536, 1.276, 6.055], [8.693, 3.921, 7.161], [8.406, 7.182, 8.198], [3.528, 9.147, 12.121], [0.491, 7.145, 8.09], [8.777, 4.695, 10.286], [7.806, 1.68, 10.04], [2.058, 3.404, 5.547], [9.74, 7.282, 9.136], [9.643, 6.105, 10.277], [7.053, 8.896, 10.074], [4.563, 2.6, 8.435], [2.434, 8.092, 11.551], [2.1, 5.129, 11.686], [7.279, 5.016, 10.824], [5.439, 8.671, 7.93], [9.986, 9.369, 11.316], [3.94, 5.146, 5.408], [1.858, 6.798, 5.817], [2.363, 5.286, 10.045], [4.308, 0.776, 6.106], [5.97, 5.832, 11.424], [0.945, 8.788, 11.787], [6.03, 9.64, 9.08], [7.02, 7.79, 6.024], [6.078, 9.862, 12.314], [4.019, 1.224, 12.056], [7.302, 1.797, 8.492], [9.849, 8.756, 9.812], [4.41, 7.724, 5.662], [0.564, 7.515, 6.494], [7.101, 8.719, 11.693], [9.622, 7.086, 5.866], [4.414, 2.258, 5.358], [3.188, 2.333, 11.177], [9.822, 0.522, 11.469], [1.221, 1.483, 8.979], [6.127, 2.892, 8.533], [3.434, 6.524, 6.144], [8.064, 8.569, 14.908], [3.928, 3.719, 7.481], [5.436, 10.142, 5.749], [4.317, 1.161, 7.698], [8.194, 6.815, 6.617], [3.628, 3.622, 5.892], [8.135, 2.38, 7.208], [0.696, 4.985, 12.446], [0.884, 2.815, 6.476], [3.536, 6.479, 7.754], [10.137, 1.552, 9.185], [1.424, 10.497, 6.555], [8.848, 4.271, 8.721], [2.868, 0.084, 5.818], [5.616, 8.594, 6.313], [9.412, 3.364, 11.079], [0.703, 9.109, 6.236], [6.521, 7.256, 12.012], [2.824, 3.658, 12.037], [4.854, 10.241, 10.039], [10.112, 3.799, 6.387], [4.077, 2.779, 9.93], [3.436, 6.396, 9.418], [1.507, 2.741, 7.992], [4.89, 6.086, 10.177], [8.664, 8.856, 12.14], [4.617, 10.249, 11.655], [2.827, 7.828, 9.97], [0.041, 4.111, 15.793], [6.579, 0.925, 19.866], [10.139, 0.67, 22.113], [8.391, 10.054, 21.826], [10.102, 8.825, 19.264], [6.639, 9.732, 23.638], [8.39, 7.33, 21.634], [8.387, 2.081, 21.626], [10.082, 4.998, 17.967], [1.846, 9.392, 18.09], [4.579, 0.868, 18.057], [4.888, 8.585, 23.215], [3.222, 8.757, 20.067], [10.013, 3.518, 19.636], [1.388, 8.586, 23.219], [1.387, 4.808, 21.828], [3.024, 0.924, 19.932], [4.888, 10.055, 21.823], [8.388, 3.332, 23.212], [4.887, 6.05, 18.191], [8.389, 4.806, 21.826], [10.239, 9.782, 16.647], [8.337, 7.616, 19.463], [3.14, 2.039, 23.582], [3.143, 7.29, 23.591], [3.058, 1.865, 15.716], [6.638, 5.919, 22.117], [3.238, 3.483, 19.476], [3.13, 5.057, 17.896], [1.834, 6.669, 17.807], [4.886, 4.807, 21.827], [6.635, 7.291, 23.586], [6.637, 2.04, 23.58], [10.008, 6.633, 16.628], [4.74, 8.962, 18.113], [4.884, 7.332, 21.631], [7.731, 8.521, 17.616], [4.886, 2.081, 21.626], [10.135, 2.038, 23.585], [1.388, 10.056, 21.826], [3.138, 0.67, 22.111], [1.385, 7.334, 21.636], [8.384, 3.634, 17.626], [1.329, 2.523, 19.515], [8.39, 8.584, 23.217], [8.094, 6.995, 16.018], [3.137, 9.732, 23.639], [1.385, 2.083, 21.629], [4.887, 3.332, 23.212], [10.14, 9.731, 23.642], [10.136, 7.289, 23.594], [4.972, 1.946, 16.197], [10.138, 5.922, 22.12], [1.488, 7.645, 19.558], [1.386, 3.334, 23.214], [6.64, 0.668, 22.111], [3.137, 5.922, 22.119], [8.399, 2.288, 19.448], [10.233, 0.939, 19.984], [3.563, 4.862, 15.993], [0.856, 1.384, 17.873], [6.579, 4.919, 18.238], [6.546, 10.072, 18.246], [4.905, 7.489, 19.605], [6.637, 4.48, 23.64], [6.627, 6.174, 19.996], [6.229, 3.081, 15.07], [10.263, 6.282, 19.768], [6.648, 8.719, 19.865], [10.138, 4.479, 23.642], [4.89, 2.339, 19.518], [3.136, 4.48, 23.642], [9.425, 1.714, 15.221], [5.185, 4.956, 14.713], [6.532, 5.68, 16.197], [10.268, 10.429, 18.349], [1.332, 7.41, 14.555], [2.657, 6.608, 12.225], [0.21, 5.738, 14.278], [8.45, 10.422, 15.621], [8.536, 0.636, 18.156], [3.375, 10.031, 18.774], [1.354, 3.976, 17.994], [6.684, 3.447, 19.697], [1.023, 8.136, 16.357], [8.231, 6.084, 18.135], [1.035, 2.292, 15.952], [6.466, 0.491, 16.333], [3.067, 6.229, 19.991], [5.192, 3.334, 17.662], [8.372, 3.536, 15.367], [8.607, 5.503, 14.582], [5.34, 5.076, 12.703]]}, "structure_after_r2SCAN": {"cell_angstrom": [10.5, 10.5, 29.0], "elements": "O Si O O O O Si O O O Si O O Si O O Si Si Si O O Si O O O Si Si O Si O O O Si O O Si Si O O Si O Si O Si O O O O Si Si O O Si O O Si O O Si O O O O O O O Si O O O Si O O O Hf O O O O O Hf O O Hf O O Hf O O O Hf O O O Hf O O O Hf O Hf O O O O O O O O O O O Hf O O Hf Hf Hf O O Hf O O Hf Hf Hf Hf Hf Hf Hf O O O Hf Hf Hf O O O O O O Hf O O In O Ge O O In In O Ge O O In O In O O O In O O", "tags": "010010001011001101110100101100110100100110001000000100100001011101101111112212221112112212212112212111222112122222112122222121222111111121111212111111111111111111111", "positions_angstrom": [[7.891, 5.193, 6.496], [9.308, 1.803, 10.548], [6.822, 0.282, 8.226], [1.609, 0.13, 8.177], [1.88, 1.644, 10.461], [0.536, 1.276, 6.055], [8.693, 3.921, 7.161], [8.406, 7.182, 8.198], [3.601, 9.068, 12.129], [0.491, 7.145, 8.09], [8.79, 4.708, 10.256], [7.793, 1.666, 10.04], [2.058, 3.404, 5.547], [9.74, 7.282, 9.136], [9.663, 6.115, 10.279], [7.017, 8.966, 10.169], [4.563, 2.6, 8.435], [2.443, 8.088, 11.522], [2.058, 5.109, 11.564], [7.286, 5.056, 10.677], [5.439, 8.671, 7.93], [10.022, 9.402, 11.262], [3.94, 5.146, 5.408], [1.858, 6.798, 5.817], [2.426, 5.259, 9.974], [4.308, 0.776, 6.106], [5.958, 5.857, 11.173], [1.034, 8.928, 11.681], [6.03, 9.64, 9.08], [7.02, 7.79, 6.024], [6.088, 10.008, 12.305], [3.944, 1.188, 12.086], [7.302, 1.797, 8.492], [9.855, 8.768, 9.778], [4.41, 7.724, 5.662], [0.564, 7.515, 6.494], [7.089, 8.713, 11.83], [9.622, 7.086, 5.866], [4.414, 2.258, 5.358], [3.18, 2.329, 11.178], [9.851, 0.551, 11.464], [1.221, 1.483, 8.979], [6.127, 2.892, 8.533], [3.434, 6.524, 6.144], [7.176, 8.419, 13.905], [3.928, 3.719, 7.481], [5.436, 10.142, 5.749], [4.317, 1.161, 7.698], [8.194, 6.815, 6.617], [3.628, 3.622, 5.892], [8.135, 2.38, 7.208], [0.619, 4.829, 12.14], [0.884, 2.815, 6.476], [3.536, 6.479, 7.754], [10.134, 1.57, 9.185], [1.424, 10.497, 6.555], [8.848, 4.271, 8.721], [2.868, 0.084, 5.818], [5.616, 8.594, 6.313], [9.334, 3.361, 11.085], [0.703, 9.109, 6.236], [6.417, 7.242, 11.877], [2.852, 3.678, 12.052], [4.808, 10.243, 10.015], [10.112, 3.799, 6.387], [4.088, 2.745, 9.943], [3.45, 6.415, 9.361], [1.507, 2.741, 7.992], [4.959, 6.181, 9.917], [8.718, 8.888, 12.094], [4.606, 10.245, 11.624], [2.813, 7.812, 9.956], [-0.878, 3.89, 15.092], [5.624, 0.786, 18.862], [9.194, 0.566, 21.124], [7.446, 9.95, 20.838], [9.148, 8.732, 18.226], [5.694, 9.628, 22.649], [7.445, 7.226, 20.645], [7.441, 1.976, 20.638], [9.041, 4.748, 17.005], [0.839, 9.427, 17.159], [3.599, 0.733, 17.058], [3.943, 8.48, 22.226], [2.269, 8.663, 19.088], [8.992, 3.385, 18.672], [0.442, 8.482, 22.23], [0.442, 4.703, 20.84], [2.086, 0.83, 18.961], [3.943, 9.95, 20.835], [7.442, 3.227, 22.224], [3.974, 5.94, 17.207], [7.444, 4.701, 20.838], [9.323, 9.813, 15.605], [7.424, 7.471, 18.47], [2.194, 1.935, 22.594], [2.198, 7.186, 22.602], [2.048, 1.676, 14.723], [5.693, 5.815, 21.129], [2.329, 3.374, 18.512], [2.163, 5.028, 17.009], [1.062, 6.767, 16.849], [3.941, 4.702, 20.839], [5.69, 7.187, 22.597], [5.692, 1.935, 22.592], [9.137, 6.533, 15.745], [3.784, 8.842, 17.138], [3.939, 7.227, 20.642], [6.809, 8.36, 16.604], [3.941, 1.976, 20.638], [9.19, 1.934, 22.597], [0.442, 9.951, 20.837], [2.193, 0.566, 21.123], [0.44, 7.229, 20.648], [7.352, 3.436, 16.663], [0.386, 2.47, 18.566], [7.444, 8.479, 22.228], [7.216, 6.82, 15.046], [2.192, 9.628, 22.65], [0.44, 1.978, 20.64], [3.942, 3.227, 22.224], [9.195, 9.626, 22.653], [9.19, 7.184, 22.606], [3.986, 1.742, 15.183], [9.192, 5.817, 21.132], [0.507, 7.583, 18.589], [0.441, 3.229, 22.226], [5.695, 0.564, 21.122], [2.192, 5.817, 21.131], [7.403, 2.138, 18.465], [9.297, 0.826, 19.0], [2.505, 4.753, 15.092], [-0.133, 1.404, 16.9], [5.623, 4.764, 17.279], [5.617, 9.909, 17.25], [3.965, 7.377, 18.618], [5.692, 4.375, 22.652], [5.689, 6.057, 19.015], [5.262, 2.899, 14.175], [9.298, 6.216, 18.833], [5.724, 8.59, 18.864], [9.192, 4.374, 22.654], [3.938, 2.211, 18.516], [2.191, 4.375, 22.654], [8.437, 1.626, 14.143], [4.17, 4.793, 13.931], [5.675, 5.499, 15.258], [9.349, 10.373, 17.356], [0.452, 7.319, 13.713], [2.612, 6.564, 12.194], [-0.46, 5.517, 13.72], [7.464, 10.337, 14.584], [7.581, 0.499, 17.171], [2.429, 9.939, 17.804], [0.398, 4.096, 17.303], [5.714, 3.318, 18.759], [0.092, 8.139, 15.448], [7.294, 5.923, 17.165], [0.002, 1.983, 14.871], [5.493, 0.292, 15.339], [2.138, 6.129, 19.023], [4.272, 3.161, 16.661], [7.336, 3.417, 14.383], [7.888, 5.339, 13.716], [5.212, 4.969, 12.242]]}, "run_times": ["melt and quench of 2 cells with the learned potential PET-MAD, 64 runs (165 atoms): 2,403 to 6,592 s each on 4 vCPUs (AMD EPYC, Intel Xeon).", "r²SCAN relaxation, 128 runs (165 atoms): 144 to 1,420 s each on 16 vCPUs (AMD EPYC, Intel Xeon).", "HSE06 single point, 4 runs (165 atoms): 436 to 690 s each on 16 vCPUs (AMD EPYC, Intel Xeon)."]}